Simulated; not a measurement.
{"formula": "Ge3F8", "space_group": "P2_1/c", "property": "orbital make-up of the electronic states", "method": {"name": "r²SCAN+rVV10, with Löwdin's projections of the states", "program": "our DFT code", "known_error": "In our tests on 61 crystals, our DFT code and VASP agreed within 0.05 eV on a centre and 1 point on a share nine times in ten, but another choice of orbitals often changes a share by 10 to 60% of itself, and typically moves a centre by 0.1 eV, or by 0.3 for an early metal's d and 0.7 for a metal's p."}, "notes": ["Our DFT code projects the states on free atoms' orbitals, made orthogonal by Löwdin's method, and our own script averages over energy, so counts and shares are approximate.", "A shell's centre is the mean energy of the middle 80% of its filled states, over all its element's atoms, and its marks are the means around their 10% and 90% points. Its count includes its share of the bonds, so a formally empty shell has one too.", "What a shell has below the lowest energy that is counted, as in the 2s bands of N, O and F, is left out, so its count can be short.", "Energies are from the valence-band top, and states are counted down to −12 eV, or −17 for Ge 4s. A shell may have gaps between its marks, so its centre is a mean and needn't be a level. Weight in a distant band can pull a mark far out, and the centre too.", "The shares of the highest filled and the lowest empty state are means over any states that are degenerate with them. Those within 0.3 eV can differ, since a flatter band nearby can outweigh that state.", "The rest of the states lies in shells that aren't named, such as most elements' outer s, or in no orbital, as between the atoms.", "The remaining notes are on the crystal's structure and ground state.", "The gap of a halide in r²SCAN+rVV10 is typically 25 to 35% too narrow, by our tests."], "values": {"filled_shells": {"Ge 4s": {"electrons_per_atom": 1.3, "centre_eV": -4.19, "lower_mark_eV": -8.8, "upper_mark_eV": -0.3}, "Ge 4p": {"electrons_per_atom": 0.8, "centre_eV": -4.14, "lower_mark_eV": -6.6, "upper_mark_eV": -0.4}, "F 2p": {"electrons_per_atom": 5.6, "centre_eV": -3.63, "lower_mark_eV": -6.5, "upper_mark_eV": -2.0}}, "shares_within_0.3_eV_of_the_valence_band_top_percent": {"Ge 4s": 44, "F 2p": 35, "Ge 4p": 20, "the rest": 1}, "shares_within_0.3_eV_of_the_conduction_band_bottom_percent": {"Ge 4p": 53, "Ge 4s": 20, "F 2p": 13, "the rest": 13}, "shares_of_the_highest_filled_state_percent": {"Ge 4s": 43, "F 2p": 36, "Ge 4p": 20, "the rest": 1}, "shares_of_the_lowest_empty_state_percent": {"Ge 4p": 50, "Ge 4s": 23, "F 2p": 13, "the rest": 14}}, "structure": {"cell": {"a": 4.86, "b": 5.039, "c": 12.605, "beta": 111.89}, "sites": [["Ge", "2a", 0, 0, 0], ["Ge", "4e", 0.3747, 0.0926, 0.3317], ["F", "4e", 0.0158, 0.5602, 0.3623], ["F", "4e", 0.219, 0.6952, 0.0584], ["F", "4e", 0.3317, 0.1867, 0.0375], ["F", "4e", 0.4127, 0.0799, 0.752]], "relaxed_in": "r²SCAN+rVV10", "starting_structure": "a calculated one from the Materials Project"}, "ground_state": {"method": "r²SCAN+rVV10", "program": "our DFT code", "energy_above_hull_meV_per_atom": 0, "magnetic_order": "none"}, "run_times": {"this_property": ["Our DFT code, r²SCAN+rVV10 single point with density of states (22 atoms, 75 k-points, 660-point k-mesh for the density of states): 38 s on 16 vCPUs (Intel Xeon)."]}}